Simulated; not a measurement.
{"formula": "BaAl2O4", "space_group": "Ama2", "property": "Seebeck coefficient against doping and temperature", "of": {"carriers": "electrons"}, "method": {"name": "Boltzmann equation at a constant relaxation time, on HSE06's bands with spin–orbit coupling, as our own script fitted them to its levels and r²SCAN's", "program": "The DFT code and BoltzTraP2 26.3.1", "known_error": "In our only tests with gaps over 1 eV in r²SCAN, on three oxides and TiCoSb, whose gaps reach 2.2 eV, it fell short of all 14 measured coefficients, typically by a third. Our checks add no k-points between the lines that a note describes, so a value can occasionally be off by several times what they show, above all where many bands cross near an edge, as in a supercell."}, "notes": ["Each mass is that of one parabolic band with as many electrons and the same conductivity or Seebeck coefficient.", "The values without an axis are for grains of all orientations side by side.", "While one sign of carrier conducts, the coefficient depends on how the relaxation time changes with energy, and not on its length. The second set of values has scattering in proportion to the density of states, which in doped crystals missed measurements by more, nearly always falling short, and sometimes had the wrong sign.", "The highest power factor is sought among the dopings of 10¹⁷ to 10²¹ per cm³ that give the coefficient the carriers' own sign, and leave the Fermi level within 0.5 eV of the gap.", "Doping only moves the Fermi level in the static crystal's bands, which is crude at 10²¹ per cm³. Phonon drag and polarons are left out, and whether the crystal can be so doped or so heated isn't calculated.", "The remaining notes are on the crystal's structure and ground state.", "The gap in r²SCAN is typically 20 to 30% too narrow, by our tests."], "structure": {"cell": {"a": 8.808, "b": 9.124, "c": 5.172}, "sites": [["Ba", "4b", 0.25, 0.003, 0], ["Al", "8c", 0.0546, 0.3303, 0.0111], ["O", "4a", 0, 0, 0.6385], ["O", "4b", 0.25, 0.3181, 0.066], ["O", "8c", 0.0252, 0.3191, 0.6759]], "relaxed_in": "r²SCAN", "starting_structure": "a calculated one from the Open Quantum Materials Database"}, "values": {"net_doping_per_cm3": [1e+18, 1e+19, 1e+20, 1e+21], "seebeck_coefficient_microvolt_per_K": {"300 K": [-392, -202, -63, null], "600 K": [-482, -286, -116, null], "900 K": [-535, -339, -156, null]}, "seebeck_coefficient_with_scattering_by_density_of_states_microvolt_per_K": {"300 K": [-347, -162, -40, null], "600 K": [-434, -240, -79, null], "900 K": [-485, -289, -113, null]}, "seebeck_coefficient_by_axis_microvolt_per_K": {"a": {"300 K": [-391, null, -63, null], "600 K": [-481, -286, -115, null], "900 K": [-535, -338, -156, null]}, "b": {"300 K": [-391, -202, -62, null], "600 K": [-481, -286, -115, null], "900 K": [-534, -337, -155, null]}, "c": {"300 K": [-392, -202, -63, null], "600 K": [-483, -288, -117, null], "900 K": [-537, -340, -158, null]}}, "conductivity_over_relaxation_time_1e18_per_ohm_m_s": {"300 K": [0.061, 0.61, 5.8, null], "600 K": [0.059, 0.59, 5.7, null], "900 K": [0.058, 0.57, 5.6, null]}, "conductivity_over_relaxation_time_by_axis_1e18_per_ohm_m_s": {"a": {"300 K": [0.058, null, 5.4, null], "600 K": [0.056, 0.56, 5.3, null], "900 K": [0.054, 0.54, 5.2, null]}, "b": {"300 K": [0.059, 0.58, 5.5, null], "600 K": [0.057, 0.56, 5.4, null], "900 K": [0.055, 0.54, 5.2, null]}, "c": {"300 K": [0.067, 0.67, 6.5, null], "600 K": [0.066, 0.66, 6.4, null], "900 K": [0.064, 0.64, 6.2, null]}}, "fermi_level_above_the_conduction_band_bottom_eV": {"300 K": [-0.05, 0.02, 0.17, null], "600 K": [-0.16, -0.03, 0.15, null], "900 K": [-0.29, -0.11, 0.13, null]}, "conductivity_mass_in_electron_masses": {"300 K": [0.46, 0.46, 0.49, null], "600 K": [0.47, 0.48, 0.49, null], "900 K": [0.49, 0.49, 0.51, null]}, "seebeck_mass_in_electron_masses": {"300 K": [0.45, 0.45, 0.46, null], "600 K": [0.46, 0.46, 0.46, null], "900 K": [0.46, 0.46, 0.47, null]}, "highest_power_factor_over_relaxation_time_1e10_W_per_m_K2_s": {"300 K": 2.8, "600 K": 7.7, "900 K": 14}, "doping_at_that_power_factor_per_cm3": {"300 K": 3e+19, "600 K": 8e+19, "900 K": 1e+20}, "seebeck_coefficient_at_that_power_factor_microvolt_per_K": {"300 K": -131, "600 K": -132, "900 K": -136}, "gap_of_these_bands_eV": 5.57}, "ground_state": {"method": "r²SCAN", "program": "dft", "energy_above_hull_meV_per_atom": 0, "magnetic_order": "none"}, "notes_on_the_results": {"notes": ["The bands are r²SCAN's, corrected by a fit to HSE06's own levels at 52 k-points. Near the edges the fit misses a point that is left out of it by about 1 meV, on average.", "The bands have a gap of 5.57 eV, against a gap of 4.54 eV in r²SCAN with spin–orbit coupling.", "Within 0.3 eV of their bottom, the conduction bands have minima at Γ (one valley).", "The sums count the calculated bands' states within 1.2 eV of the band edges, with BoltzTraP2's limit on the Fermi function's argument (fd._FD_XMAX) set to 60. For the second set, our script finds the mean squared velocity at each energy in bins of 0.005 meV, on up to eight randomly shifted k-meshes.", "BoltzTraP2 interpolated the bands from 407 k-points that symmetry leaves distinct, and misses further points near the edges by about 1 meV. The crystal's lattice planes lie up to 8.8 Å apart, so each k-point near a band edge was put on a line of 12 across the zone, at right angles to those planes. As a check, the sums were repeated with lines of half as many, and with a Fourier series that is smoother from one line to the next, each time with other random shifts. That changes the given tables of Seebeck coefficients and conductivities by 5% or less, with a coefficient's size taken as at least 86 μV/K and at most 500. Any that it changes by over 5%, or doesn't give, is null, as is an axis's coefficient wherever its conductivity is. So is any mass or power factor that rests on one, or itself changes by over 10%, or whose best doping isn't settled.", "A Seebeck coefficient is also null where the Fermi level would lie over 0.5 eV beyond the gap, which wasn't calculated."]}, "run_times": {"this_property": ["r²SCAN+SOC single point with band energies, 4 runs (14 atoms, 48 k-points): from 11 s (bands at 11 k-points) to 37 s (bands at 91 k-points) on 16 vCPUs, summing to 84 s.", "Gaussian-process model of a hybrid's correction to the bands, 3 runs: 2 s each on 4 vCPUs (AMD EPYC), summing to 6 s.", "HSE06+SOC single point with band energies, 2 runs (14 atoms, 24 k-points, light settings): 2.2 min (bands at 18 k-points) and 4.1 min (bands at 23 k-points) on 16 vCPUs (Intel Xeon).", "r²SCAN+SOC single point with band energies, 2 runs (14 atoms, 48 k-points): 55 s (bands at 141 k-points) and 58 s (bands at 140 k-points) on 16 vCPUs (Intel Xeon).", "BoltzTraP2, band interpolation and Boltzmann transport, 3 runs (14 atoms, 20 bands): from 33 s to 35 s (both of those: 407 irreducible k-points) on 4 vCPUs (Intel Xeon), summing to 1.7 min.", "BoltzTraP2, band interpolation and search for valleys (14 atoms, 20 bands, 132 irreducible k-points): 2 s on 4 vCPUs (Intel Xeon).", "Together these used 2.7 vCPU-hours."]}}